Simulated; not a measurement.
{"formula": "C10H18I2O4Sn", "space_group": "C2/c", "property": "Mössbauer parameters", "of": {"nucleus": "119Sn"}, "method": {"name": "r²SCAN+rVV10", "program": "dft", "known_error": "In our tests its isomer shifts missed 27 measured ones by 0.12 mm/s on average, and its splittings were typically a quarter off, and too large for tin(II)."}, "notes": ["The parameters are for atoms at rest. Velocities are for the γ ray of 23.87 keV. The splitting has the sign of eQVzz, for the excited level's tabulated quadrupole moment Q of −132 mb (Stone, IAEA, INDC(NDS)-0833, 2021).", "The isomer shift is against CaSnO₃ or SnO₂, from the density at the nucleus by a straight line that is fitted to the measured shifts of 27 sites. How well it ranks similar crystals hasn't been tested.", "Spin–orbit coupling is left out, which can move the gradients at and beside Sn and I. In our tests it moved some heavy elements' by next to nothing, and Bi's in Bi₂Se₃ by over half.", "The remaining notes are on the crystal's structure and ground state.", "In a crystal of molecules, the gap in r²SCAN+rVV10 was typically 35 to 45% narrower than by G₀W₀ in our tests.", "With spin–orbit coupling a gap in r²SCAN+rVV10 is usually too narrow, so it needn't be nearer the real one than the gap without."], "structure": {"cell": {"a": 20.753, "b": 9.075, "c": 9.516, "beta": 115.86}, "sites": [["Sn", "4e", 0, 0.2061, 0.25], ["H", "8f", 0.0165, 0.1507, 0.5413], ["H", "8f", 0.0511, 0.3264, 0.5301], ["H", "8f", 0.0582, 0.3892, 0.9395], ["H", "8f", 0.1035, 0.237, 0.0516], ["H", "8f", 0.1435, 0.337, 0.8333], ["H", "8f", 0.2022, 0.2338, 0.6743], ["H", "8f", 0.2139, 0.4679, 0.9188], ["H", "8f", 0.2267, 0.1367, 0.2401], ["H", "8f", 0.2394, 0.2765, 0.1247], ["C", "8f", 0.0049, 0.2535, 0.4758], ["C", "8f", 0.0643, 0.3229, 0.0407], ["C", "8f", 0.0987, 0.4173, 0.1836], ["C", "8f", 0.1849, 0.3985, 0.8166], ["C", "8f", 0.2331, 0.2994, 0.7784], ["O", "8f", 0.082, 0.4128, 0.2928], ["O", "8f", 0.149, 0.4959, 0.6822], ["I", "8f", 0.119, 0.0111, 0.3565]], "relaxed_in": "r²SCAN+rVV10", "starting_structure": "a measured one from the Crystallography Open Database"}, "values": {"sites": {"Sn": {"isomer_shift_mm_per_s": 1.71, "quadrupole_splitting_mm_per_s": 4.01, "Vzz_1e21_V_per_m2": -48.4, "asymmetry": 0.03, "Vzz_axis": "along c (towards a neighbouring C)"}}}, "ground_state": {"method": "r²SCAN+rVV10", "program": "dft", "energy_above_hull_meV_per_atom": 130, "magnetic_order": "none"}, "notes_on_the_results": {"notes": ["By Löwdin's projections, Sn's valence shell holds 1.19 s and 1.77 p electrons, of which the p orbital along the axis of Vzz holds 0.69 electrons, and the two across it 0.54 each on average. These counts move charge from anions to cations, so they compare only between sites with like neighbours, and to about 0.03 electron. In our tests an imbalance of under 0.2 electron followed the gradient poorly. In a few test crystals an s electron was worth about +3.6 mm/s of shift, and a p electron −0.4."]}, "run_times": {"this_property": ["r²SCAN+rVV10 single point with electric field gradients (70 atoms, 48 k-points): 17 s on 16 vCPUs (AMD EPYC).", "r²SCAN+rVV10 single point (70 atoms, 48 k-points): 36 s on 16 vCPUs (AMD EPYC).", "Together these used 14 vCPU-minutes."]}}